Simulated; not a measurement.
{"formula": "La2CuGa10", "space_group": "I4/mmm", "property": "optical response and colour of a metal", "method": {"name": "r²SCAN", "program": "dft", "known_error": "In our tests on 21 metals, its reflectance near 633 nm missed the measured one by 4 percentage points in the median, but by 19 to 28 in copper, TiN and AuAl₂, and in an earlier test by 38 in VN."}, "notes": ["The spectrum is that of independent particles, without local fields or spin–orbit coupling. The free electrons' damping isn't calculated, but taken as 0.1 eV. The transitions between bands are smeared by 0.1 eV, and their lifetimes, which would smooth peaks and dips, are left out.", "A reflectance is a flat surface's at normal incidence, and the colour is that of its mirror reflection in daylight. They and ε are means over polarisations. The film is free-standing and has that mean ε, and the sunlight is AM1.5G. The sphere is far smaller than the wavelength, and a value for a range is a mean over photon energy. The dip is the lowest clear local minimum from 390 to 750 nm, and its place is only rough.", "r²SCAN misplaces the f levels of La, so the transitions from or to them are unreliable.", "The lowest plasmon is taken as the first energy at which ε₁ rises through zero with an ε₂ under 2, or under 5 if that zero is sharp. The strongest peak of energy loss can lie far higher. Over 8 eV ε₁ often grazes zero, so the plasmon can be many eV wide, and another zero could have counted. Its energy hasn't been tested against measurement."], "structure": {"cell": {"a": 4.426, "c": 25.599}, "sites": [["La", "4e", 0, 0, 0.1452], ["Cu", "2a", 0, 0, 0], ["Ga", "4d", 0, 0.5, 0.25], ["Ga", "4e", 0, 0, 0.3027], ["Ga", "4e", 0, 0, 0.3982], ["Ga", "8g", 0, 0.5, 0.0496]], "relaxed_in": "r²SCAN", "starting_structure": "a guess, made by putting other elements into another crystal's structure, and relaxing or resizing it with learned potentials"}, "values": {"unscreened_plasma_energy_of_free_electrons_eV": 4.56, "least_unscreened_plasma_energy_over_polarisations_eV": 1.97, "polarisation_of_plasmon_and_onset": "across c", "lowest_plasmon_eV": 13.61, "interband_onset_eV": null, "reflectance_percent": {"450 nm": 64, "550 nm": 63, "633 nm": 64, "650 nm": 65}, "permittivity_at_633_nm": {"ε1": -5.2, "ε2": 32}, "dip_in_reflectance": {"wavelength_nm": 400, "reflectance_percent": 62}, "interband_ε2": {"0.5 eV": 69, "0.75 eV": 46, "1 eV": 41, "1.25 eV": 35, "1.5 eV": 36, "2 eV": 30, "3 eV": 19, "5 eV": 6.8}, "plasmonic_quality_−ε1/ε2_at_633_nm": 0.16, "colour_CIELAB": {"L*": 84, "a*": 1, "b*": 0, "C*": 1}, "sunlight_absorbed_by_an_opaque_piece_percent": 35, "daylight_through_a_10_nm_film_percent": 14, "width_of_hyperbolic_range_eV": 0.0, "absorption_of_a_small_sphere_in_water_um2_per_um3": {"400 to 700 nm": 10, "700 to 1350 nm": 3.5}, "mean_interband_ε2_from_800_to_2500_nm": 43}, "ground_state": {"method": "r²SCAN", "program": "dft", "energy_above_hull_meV_per_atom": 0, "magnetic_order": "none"}, "notes_on_the_results": {"notes": ["The free electrons' plasma energy is 4.56 eV (5.4 across c and 2.0 along c). The plasmon is given for light polarised across c, where the crystal conducts best. With the transitions between bands, the lowest plasmon lies at 13.61 eV, where that polarisation's ε₁ rises through zero and ε₂, with the free electrons' part, is 0.25.", "For light polarised across c, the ε₂ of the transitions between bands is already over 1 at 0.3 eV, the lowest energy that is looked at, so no onset is given. A clear window, in which it stays under 1 just above the plasmon, is looked for only where the plasmon lies under 5 eV.", "At 633 nm, by axis, ε is −10 + 31i across c and 4.4 + 34i along c. Depending on the polarisation, it reflects 67% across c and 60% along c, a contrast of 6 points by the unrounded values.", "The absorption of a small sphere of it in water has no strong, clear peak between 0.5 and 5 eV, but rises to 67 μm² per μm³ by 5 eV. The sphere's plasmon needs ε₁ near −3.5 and a small ε₂.", "From 0.3 eV, the lowest energy that is looked at, to 2.32 eV, ε₁ is negative for one polarisation and positive for another. But to count as hyperbolic it has to be larger in size than ε₂ in both, and no such range is 0.05 eV wide. Within that stretch it comes nearest at 0.81 eV, where ε is −34 + 53i across c and 23 + 35i along c."]}, "run_times": {"this_property": ["r²SCAN single point with independent-particle optics (13 atoms, 256 k-points, 128-point k-mesh for the optics, 184 bands, k·p interpolation between the k-points): 2.2 min on 4 vCPUs (AMD EPYC)."]}}